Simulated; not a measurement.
{"formula": "BiFeO3", "space_group": "R3c", "property": "relaxed structure and ground state", "method": {"name": "vdW-DF2", "program": "VASP 6.6.1", "in_general": "The crystal is relaxed with density functional theory in VASP, a plane-wave PAW code, using vdW-DF2, a nonlocal van der Waals functional, with spin. DFT starts from a learned potential's guess (PET-MAD or PET-OMat) where that lies near the starting structure, and from the starting structure too where the guess goes far. A few collinear magnetic orders are tried wherever a moment survives, and the relaxation keeps the starting symmetry unless such an order lowers it. All this is at 0 K, for perfectly ordered crystals, without zero-point energy, spin–orbit coupling or a Hubbard U. VASP gives the energies, forces and stresses, and our own optimiser moves the atoms and the cell, with the stress corrected for the finite cutoff.", "caveats": ["Spin–orbit coupling, which is left out, may narrow or close this gap. In our tests on 266 insulators with bismuth, pooled over methods from PBE and r²SCAN to hybrids and G₀W₀, it took 0.45 eV off the gap in the median, and up to 1.7.", "This functional's exchange is a GGA's, which makes a magnetic insulator's gap far too narrow, or closes it. In our test rev-vdW-DF2 gave NiCl₂ 1.0 eV, where HSE06 gave 4.2."]}, "notes": ["This functional's exchange is a GGA's, which makes a magnetic insulator's gap far too narrow, or closes it. In our test rev-vdW-DF2 gave NiCl₂ 1.0 eV, where HSE06 gave 4.2."], "values": {"volume_Å3_per_atom": 13.64, "density_g_per_cm3": 7.62, "formation_energy_eV_per_atom": -1.455, "band_gap_eV": 1.0, "least_direct_gap_eV": 1.01, "magnetic_order": "antiferromagnetic", "net_spin_moment_μB_per_formula_unit": 0.0, "largest_atomic_spin_moment_μB": 3.48}, "structure": {"cell": {"a": 5.731, "c": 14.386}, "sites": [["Bi", "6a", 0, 0, 0], ["Fe", "6a", 0, 0, 0.224], ["O", "18b", 0.0974, 0.3475, 0.2835]], "relaxed_in": "vdW-DF2", "starting_structure": "a measured one from the Crystallography Open Database", "before_relaxation": {"space_group": "R3c", "cell": {"a": 5.579, "c": 13.869}, "sites": [["Bi", "6a", 0, 0, 0], ["Fe", "6a", 0, 0, 0.2202], ["O", "18b", 0.1136, 0.3514, 0.2852]]}}, "measured": ["Measured at 298 K: a = 5.579 Å and c = 13.869 Å (Palewicz et al., Acta Crystallographica B, 2007; COD 2102909). The relaxed volume is 9.5% larger. In the measured cell, the relaxed fractional coordinates put every atom within 0.09 Å of its measured place."], "notes_on_the_results": {"notes": ["Relaxed BiFeO₃: space group R3c, 10 atoms in the primitive cell, 13.64 Å³ per atom, 7.62 g/cm³", "Neighbours: Bi has 6 O (3 at 2.35 and 3 at 2.53 Å). Fe has 6 O (3 at 1.97 and 3 at 2.25 Å) [FeO₆ octahedron, uneven bonds, angles 78 to 103°]. O has 2 Fe at 1.97 and 2.25 Å and 2 Bi at 2.35 and 2.53 Å. The shortest Bi–Fe distance is 3.22 Å.", "Formation energy: −1.455 eV per atom, from rhombohedral Bi (space group R-3m), ferromagnetic bcc Fe (space group Im-3m) and O₂ molecules.", "Magnetism: antiferromagnetic, with no net moment. Spins are opposed in all of the Fe–Fe pairs at 4.09 Å and in none at 5.73 Å. The spins form alternating (001) layers, 2.4 Å apart. The pairs that O bridges at over 140° are Fe–O–Fe at 4.09 Å (150°), all opposed. The moments within atomic spheres, whose radii are about 0.4 of each atom's shortest bond and so grow with it, are Fe ±3.48, O ±0.10 μB.", "This is the lowest state found from seven collinear starts. On the structure relaxed from parallel spins, rougher runs with fewer k-points give the states these energies in meV per Fe, by the share of Fe–Fe pairs that are opposed: this order (all at 4.15 Å and none at 5.77 Å), −272; 2/3 at 4.15 Å and 2/3 at 5.77 Å, −201; half at 4.15 Å and 2/3 at 5.77 Å, −160; half at 4.15 Å and none at 5.77 Å, −150; parallel, 0. With each relaxed and with the full k-points, this state lies 320 meV per Fe below parallel spins. The list leaves out further states, from −119 up.", "Band gap (vdW-DF2): 1.00 eV, indirect, from a point near k = (0, 0, 1.22) to a point near k = (0.1, 0.19, 1.19). The least direct gap is 1.01 eV, at a point near k = (0, 0, 1.22). Spin–orbit coupling, which is left out, may narrow or close this gap. In our tests on 266 insulators with bismuth, pooled over methods from PBE and r²SCAN to hybrids and G₀W₀, it took 0.45 eV off the gap in the median, and up to 1.7. Here k is in the reciprocal axes of the conventional cell."]}, "run_times": {"this_calculation": ["VASP, vdW-DF2 single point, 7 runs (10 atoms): from 44 s (4×4×4 k-mesh, light settings) to 2.8 min (200 k-points, spin-polarised) on 16 vCPUs, summing to 11 min.", "VASP, vdW-DF2 single point, 4 runs (20 atoms, 32 k-points, spin-polarised, light settings): 1.9 to 3.2 min each on 32 vCPUs, summing to 9.4 min.", "The learned potential PET-OMat, finite-difference Hessian to precondition DFT's relaxation, 2 runs (10 atoms): 9 to 10 s each on 4 vCPUs (AMD EPYC).", "VASP, vdW-DF2 relaxation, 2 runs (10 atoms, spin-polarised): 5.3 min (50 k-points, 5 steps) and 18 min (196 k-points, 8 steps) on 16 vCPUs.", "VASP, vdW-DF2 single point with band energies (10 atoms, 196 k-points, bands at 123 k-points, spin-polarised): 6.6 min on 16 vCPUs (AMD EPYC).", "Together these used 16 vCPU-hours."]}}